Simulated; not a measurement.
{"material": "amorphous Ga₀.₆Si₀.₄O₁.₄₆N₀.₁₆ on GaN", "family": "amorphous insulators on GaN and silicon carbide", "design": {"channel": "GaN", "host": "Ga", "guest": "Si", "share": 0.4, "nitrogen": 0.1}, "what": "one periodic stack of amorphous Ga₀.₆Si₀.₄O₁.₄₆N₀.₁₆ and GaN(0001), with two interfaces", "formula": "Ga150H18N130O79Si20", "method": "Quenched from the melt with the learned potential PET-MAD, and partly relaxed in r²SCAN with the channel's inner planes held. The barriers use this stack's line-up, HSE06 edges for the channel, and dielectric-dependent PBE0 edges for the vibrating glass. The channel is two mirrored halves, whose backs are capped with hydrogen and face each other across a gap.", "check_against_measurements": {"summary": "Barriers for holes were compared with 18 photoemission values from three groups, mostly of simple oxides on GaN. A change of insulator within one group's values was 0.63 eV off, against 1.03 eV for predicting no change, but among the metal oxides alone it was hardly better than predicting no change. Barriers for electrons failed the same check (1.6 eV off, no better than no change), and oxynitrides, the interface's own dipole and the other properties are unchecked.", "properties": {"barrier for holes": {"bar": "missed, with an error in a change of 0.63 eV, where 0.5 was allowed and predicting no change gives 1.03", "least_change_taken_as_resolved": "0.65 eV"}}, "failed": {"barrier for electrons": "an error in a change of 1.63 eV, against a bar of 0.50 and 1.60 for predicting no change"}}, "known_limit": "Against 12 measured cases on GaN and SiC, ten of this method's conduction edges were within about 0.8 eV, as often high as low. MgO's was about 3 eV too low, and that of an oxide of Al and Ti 1.5 eV too high. So a change in the barrier for electrons between insulators was no better than predicting none.", "caveats": ["By our own rule, a cell is partly crystallised if its cations' strongest Bragg peak is over half a perfect crystal's. Glassy ones have 0.15 to 0.4 of it, and some lie between.", "The hybrid's gaps of these glasses can miss those of real films by about 2 eV either way. Silica's is 9.9 eV against a measured 8.9 (Afanas'ev and Stesmans, 2000), and MgO's barriers on GaN are 2.3 eV for holes and 0.1 for electrons, against a measured 1.2 and 2.8 (Supardan and colleagues, 2019)."], "against_photoemission": "This very pair wasn't compared. In the check's Ga₂O₃ on GaN, the insulator's conduction edge over the channel's valence edge is 0.38 eV below one group's measured value, and the barrier for holes is within 0.1 eV of one group's measured value. Nitrogen moves the valence edge, and this design may miss by another amount.", "quench_ps": 13.8, "partly_crystallised": false, "strongest_bragg_peak_of_the_cations": 0.198, "barriers_ev": {"electrons": 1.538, "holes": 1.022}, "r2scan_gap_at_one_k_point_ev": 1.343, "largest_force_left_ev_angstrom": 0.095, "structure_from_learned_potential": {"lattice_angstrom": [[9.567, 5.524, 0.0], [-9.567, 5.524, 0.0], [0.0, 0.0, 47.889]], "sites_fractional": [["Ga", 0.0075, 0.496, 0.5851], ["Ga", 0.1651, 0.8353, 0.5848], ["Ga", 0.9927, 0.9954, 0.5861], ["Ga", 0.1604, 0.3271, 0.5858], ["Ga", 0.3343, 0.6722, 0.5854], ["Ga", 0.3269, 0.167, 0.5844], ["Ga", 0.4914, 0.4982, 0.5856], ["Ga", 0.6647, 0.8346, 0.5842], ["Ga", 0.5, 0.0088, 0.5853], ["Ga", 0.6772, 0.341, 0.5885], ["Ga", 0.8331, 0.667, 0.5863], ["Ga", 0.8309, 0.1643, 0.585], ["N", 0.1645, 0.6681, 0.5718], ["N", 0.3317, 0.0025, 0.572], ["N", 0.1621, 0.1637, 0.5712], ["N", 0.3271, 0.4988, 0.5727], ["N", 0.5026, 0.842, 0.5722], ["N", 0.5031, 0.3344, 0.5754], ["N", 0.6615, 0.6641, 0.5728], ["N", 0.8297, 0.9987, 0.5715], ["N", 0.6684, 0.1737, 0.5727], ["N", 0.84, 0.5021, 0.5733], ["N", 0.9969, 0.8319, 0.5723], ["N", 0.9963, 0.328, 0.5716], ["Ga", 0.1662, 0.6668, 0.5314], ["Ga", 0.3331, 1.0, 0.5313], ["Ga", 0.1654, 0.1661, 0.5312], ["Ga", 0.3321, 0.4997, 0.5318], ["Ga", 0.5005, 0.8347, 0.5315], ["Ga", 0.5013, 0.3336, 0.5324], ["Ga", 0.6663, 0.6665, 0.5317], ["Ga", 0.8334, 0.0, 0.5312], ["Ga", 0.6672, 0.168, 0.5318], ["Ga", 0.8345, 0.5002, 0.5321], ["Ga", 0.9995, 0.8333, 0.5317], ["Ga", 0.9996, 0.3325, 0.5312], ["N", 0.0, 0.5, 0.5183], ["N", 0.1667, 0.8333, 0.5183], ["N", 0.0, 0.0, 0.5183], ["N", 0.1667, 0.3333, 0.5183], ["N", 0.3333, 0.6667, 0.5183], ["N", 0.3333, 0.1667, 0.5183], ["N", 0.5, 0.5, 0.5183], ["N", 0.6667, 0.8333, 0.5183], ["N", 0.5, 0.0, 0.5183], ["N", 0.6667, 0.3333, 0.5183], ["N", 0.8333, 0.6667, 0.5183], ["N", 0.8333, 0.1667, 0.5183], ["Ga", 0.0, 0.5, 0.4774], ["Ga", 0.1667, 0.8333, 0.4774], ["Ga", 0.0, 0.0, 0.4774], ["Ga", 0.1667, 0.3333, 0.4774], ["Ga", 0.3333, 0.6667, 0.4774], ["Ga", 0.3333, 0.1667, 0.4774], ["Ga", 0.5, 0.5, 0.4774], ["Ga", 0.6667, 0.8333, 0.4774], ["Ga", 0.5, 0.0, 0.4774], ["Ga", 0.6667, 0.3333, 0.4774], ["Ga", 0.8333, 0.6667, 0.4774], ["Ga", 0.8333, 0.1667, 0.4774], ["N", 0.1667, 0.6667, 0.4641], ["N", 0.3333, 1.0, 0.4641], ["N", 0.1667, 0.1667, 0.4641], ["N", 0.3333, 0.5, 0.4641], ["N", 0.5, 0.8333, 0.4641], ["N", 0.5, 0.3333, 0.4641], ["N", 0.6667, 0.6667, 0.4641], ["N", 0.8333, 1.0, 0.4641], ["N", 0.6667, 0.1667, 0.4641], ["N", 0.8333, 0.5, 0.4641], ["N", 0.0, 0.8333, 0.4641], ["N", 1.0, 0.3333, 0.4641], ["Ga", 0.1667, 0.6667, 0.4232], ["Ga", 0.3333, 1.0, 0.4232], ["Ga", 0.1667, 0.1667, 0.4232], ["Ga", 0.3333, 0.5, 0.4232], ["Ga", 0.5, 0.8333, 0.4232], ["Ga", 0.5, 0.3333, 0.4232], ["Ga", 0.6667, 0.6667, 0.4232], ["Ga", 0.8333, 1.0, 0.4232], ["Ga", 0.6667, 0.1667, 0.4232], ["Ga", 0.8333, 0.5, 0.4232], ["Ga", 0.0, 0.8333, 0.4232], ["Ga", 1.0, 0.3333, 0.4232], ["N", 0.0, 0.5, 0.4098], ["N", 0.1667, 0.8333, 0.4098], ["N", 0.0, 0.0, 0.4098], ["N", 0.1667, 0.3333, 0.4098], ["N", 0.3333, 0.6667, 0.4098], ["N", 0.3333, 0.1667, 0.4098], ["N", 0.5, 0.5, 0.4098], ["N", 0.6667, 0.8333, 0.4098], ["N", 0.5, 0.0, 0.4098], ["N", 0.6667, 0.3333, 0.4098], ["N", 0.8333, 0.6667, 0.4098], ["N", 0.8333, 0.1667, 0.4098], ["Ga", 0.0, 0.5, 0.369], ["Ga", 0.1667, 0.8333, 0.369], ["Ga", 0.0, 0.0, 0.369], ["Ga", 0.1667, 0.3333, 0.369], ["Ga", 0.3333, 0.6667, 0.369], ["Ga", 0.3333, 0.1667, 0.369], ["Ga", 0.5, 0.5, 0.369], ["Ga", 0.6667, 0.8333, 0.369], ["Ga", 0.5, 0.0, 0.369], ["Ga", 0.6667, 0.3333, 0.369], ["Ga", 0.8333, 0.6667, 0.369], ["Ga", 0.8333, 0.1667, 0.369], ["N", 0.1667, 0.6667, 0.3556], ["N", 0.3333, 1.0, 0.3556], ["N", 0.1667, 0.1667, 0.3556], ["N", 0.3333, 0.5, 0.3556], ["N", 0.5, 0.8333, 0.3556], ["N", 0.5, 0.3333, 0.3556], ["N", 0.6667, 0.6667, 0.3556], ["N", 0.8333, 1.0, 0.3556], ["N", 0.6667, 0.1667, 0.3556], ["N", 0.8333, 0.5, 0.3556], ["N", 0.0, 0.8333, 0.3556], ["N", 1.0, 0.3333, 0.3556], ["H", 0.3333, 1.0, 0.3343], ["H", 0.1667, 0.1667, 0.3343], ["H", 0.3333, 0.5, 0.3343], ["H", 0.5, 0.8333, 0.3343], ["H", 0.6667, 0.6667, 0.3343], ["H", 0.6667, 0.1667, 0.3343], ["H", 0.8333, 0.5, 0.3343], ["H", 0.0, 0.8333, 0.3343], ["H", 1.0, 0.3333, 0.3343], ["Ga", 0.0049, 0.5006, 0.9995], ["Ga", 0.1686, 0.8335, 0.9999], ["Ga", 0.0042, 0.0018, 0.0023], ["Ga", 0.1631, 0.3348, 0.9968], ["Ga", 0.3367, 0.674, 0.9994], ["Ga", 0.3326, 0.1651, 0.9993], ["Ga", 0.5038, 0.5021, 0.9992], ["Ga", 0.6714, 0.8373, 0.9977], ["Ga", 0.4994, 0.0, 0.0021], ["Ga", 0.6665, 0.3365, 0.0031], ["Ga", 0.8321, 0.666, 0.0006], ["Ga", 0.833, 0.1718, 0.0031], ["N", 0.166, 0.6672, 0.0138], ["N", 0.3322, 0.9996, 0.0142], ["N", 0.169, 0.1731, 0.0128], ["N", 0.3334, 0.5008, 0.0107], ["N", 0.5065, 0.8364, 0.0137], ["N", 0.4965, 0.3319, 0.0136], ["N", 0.6684, 0.67, 0.0133], ["N", 0.838, 0.0049, 0.0137], ["N", 0.665, 0.169, 0.0146], ["N", 0.8379, 0.5013, 0.0137], ["N", 0.9989, 0.8323, 0.0135], ["N", 0.0024, 0.3369, 0.0138], ["Ga", 0.1666, 0.6669, 0.0541], ["Ga", 0.3328, 1.0, 0.0545], ["Ga", 0.1676, 0.1687, 0.0538], ["Ga", 0.3331, 0.4998, 0.0529], ["Ga", 0.5013, 0.8332, 0.0541], ["Ga", 0.4985, 0.3329, 0.0543], ["Ga", 0.6669, 0.6676, 0.0539], ["Ga", 0.8333, 0.9995, 0.0544], ["Ga", 0.6661, 0.1666, 0.0552], ["Ga", 0.8351, 0.5007, 0.0545], ["Ga", 0.9999, 0.8328, 0.0544], ["Ga", 0.0015, 0.3347, 0.0544], ["N", 0.0, 0.5, 0.0676], ["N", 0.1667, 0.8333, 0.0676], ["N", 0.0, 0.0, 0.0676], ["N", 0.1667, 0.3333, 0.0676], ["N", 0.3333, 0.6667, 0.0676], ["N", 0.3333, 0.1667, 0.0676], ["N", 0.5, 0.5, 0.0676], ["N", 0.6667, 0.8333, 0.0676], ["N", 0.5, 0.0, 0.0676], ["N", 0.6667, 0.3333, 0.0676], ["N", 0.8333, 0.6667, 0.0676], ["N", 0.8333, 0.1667, 0.0676], ["Ga", 0.0, 0.5, 0.1085], ["Ga", 0.1667, 0.8333, 0.1085], ["Ga", 0.0, 0.0, 0.1085], ["Ga", 0.1667, 0.3333, 0.1085], ["Ga", 0.3333, 0.6667, 0.1085], ["Ga", 0.3333, 0.1667, 0.1085], ["Ga", 0.5, 0.5, 0.1085], ["Ga", 0.6667, 0.8333, 0.1085], ["Ga", 0.5, 0.0, 0.1085], ["Ga", 0.6667, 0.3333, 0.1085], ["Ga", 0.8333, 0.6667, 0.1085], ["Ga", 0.8333, 0.1667, 0.1085], ["N", 0.1667, 0.6667, 0.1218], ["N", 0.3333, 1.0, 0.1218], ["N", 0.1667, 0.1667, 0.1218], ["N", 0.3333, 0.5, 0.1218], ["N", 0.5, 0.8333, 0.1218], ["N", 0.5, 0.3333, 0.1218], ["N", 0.6667, 0.6667, 0.1218], ["N", 0.8333, 1.0, 0.1218], ["N", 0.6667, 0.1667, 0.1218], ["N", 0.8333, 0.5, 0.1218], ["N", 0.0, 0.8333, 0.1218], ["N", 1.0, 0.3333, 0.1218], ["Ga", 0.1667, 0.6667, 0.1627], ["Ga", 0.3333, 1.0, 0.1627], ["Ga", 0.1667, 0.1667, 0.1627], ["Ga", 0.3333, 0.5, 0.1627], ["Ga", 0.5, 0.8333, 0.1627], ["Ga", 0.5, 0.3333, 0.1627], ["Ga", 0.6667, 0.6667, 0.1627], ["Ga", 0.8333, 1.0, 0.1627], ["Ga", 0.6667, 0.1667, 0.1627], ["Ga", 0.8333, 0.5, 0.1627], ["Ga", 0.0, 0.8333, 0.1627], ["Ga", 1.0, 0.3333, 0.1627], ["N", 0.0, 0.5, 0.1761], ["N", 0.1667, 0.8333, 0.1761], ["N", 0.0, 0.0, 0.1761], ["N", 0.1667, 0.3333, 0.1761], ["N", 0.3333, 0.6667, 0.1761], ["N", 0.3333, 0.1667, 0.1761], ["N", 0.5, 0.5, 0.1761], ["N", 0.6667, 0.8333, 0.1761], ["N", 0.5, 0.0, 0.1761], ["N", 0.6667, 0.3333, 0.1761], ["N", 0.8333, 0.6667, 0.1761], ["N", 0.8333, 0.1667, 0.1761], ["Ga", 0.0, 0.5, 0.2169], ["Ga", 0.1667, 0.8333, 0.2169], ["Ga", 0.0, 0.0, 0.2169], ["Ga", 0.1667, 0.3333, 0.2169], ["Ga", 0.3333, 0.6667, 0.2169], ["Ga", 0.3333, 0.1667, 0.2169], ["Ga", 0.5, 0.5, 0.2169], ["Ga", 0.6667, 0.8333, 0.2169], ["Ga", 0.5, 0.0, 0.2169], ["Ga", 0.6667, 0.3333, 0.2169], ["Ga", 0.8333, 0.6667, 0.2169], ["Ga", 0.8333, 0.1667, 0.2169], ["N", 0.1667, 0.6667, 0.2303], ["N", 0.3333, 1.0, 0.2303], ["N", 0.1667, 0.1667, 0.2303], ["N", 0.3333, 0.5, 0.2303], ["N", 0.5, 0.8333, 0.2303], ["N", 0.5, 0.3333, 0.2303], ["N", 0.6667, 0.6667, 0.2303], ["N", 0.8333, 1.0, 0.2303], ["N", 0.6667, 0.1667, 0.2303], ["N", 0.8333, 0.5, 0.2303], ["N", 0.0, 0.8333, 0.2303], ["N", 1.0, 0.3333, 0.2303], ["H", 0.3333, 1.0, 0.2516], ["H", 0.1667, 0.1667, 0.2516], ["H", 0.3333, 0.5, 0.2516], ["H", 0.5, 0.8333, 0.2516], ["H", 0.6667, 0.6667, 0.2516], ["H", 0.6667, 0.1667, 0.2516], ["H", 0.8333, 0.5, 0.2516], ["H", 0.0, 0.8333, 0.2516], ["H", 1.0, 0.3333, 0.2516], ["Ga", 0.0274, 0.6963, 0.6954], ["N", 0.1379, 0.2888, 0.6246], ["O", 0.346, 0.6849, 0.8756], ["O", 0.5358, 0.6429, 0.6687], ["O", 0.6241, 0.5408, 0.7203], ["O", 0.2284, 0.5234, 0.9201], ["N", 0.0138, 0.5583, 0.8529], ["O", 0.3318, 0.706, 0.9631], ["Ga", 0.4635, 0.8614, 0.8853], ["O", 0.472, 0.8589, 0.7765], ["Si", 0.068, 0.5242, 0.7621], ["Si", 0.3537, 0.4449, 0.788], ["O", 0.6521, 0.062, 0.8097], ["Si", 0.3112, 0.5407, 0.8907], ["O", 0.183, 0.8318, 0.7113], ["Si", 0.1608, 0.9963, 0.9493], ["O", 0.984, 0.6338, 0.9103], ["O", 0.6986, 0.1098, 0.7579], ["N", 0.8343, 0.0203, 0.6813], ["N", 0.1306, 0.8515, 0.8643], ["O", 0.6685, 0.8273, 0.6245], ["O", 0.4014, 0.329, 0.8526], ["Si", 0.7539, 0.5571, 0.7032], ["Si", 0.9834, 0.7338, 0.7814], ["O", 0.2112, 0.609, 0.7799], ["Ga", 0.6704, 0.1411, 0.8426], ["O", 0.7004, 0.7488, 0.9079], ["Si", 0.1073, 0.3962, 0.6445], ["O", 0.828, 0.6383, 0.7953], ["O", 0.434, 0.6126, 0.7951], ["Ga", 0.6286, 0.5773, 0.8923], ["O", 0.709, 0.21, 0.6823], ["Ga", 0.8755, 0.347, 0.6973], ["N", 0.7212, 0.8736, 0.9605], ["O", 0.4703, 0.1005, 0.777], ["O", 0.2732, 0.142, 0.6237], ["O", 0.4797, 0.9603, 0.7112], ["O", 0.5968, 0.9717, 0.6586], ["O", 0.0054, 0.6266, 0.7614], ["O", 0.6643, 0.8338, 0.7176], ["Ga", 0.0782, 0.1726, 0.7987], ["O", 0.3545, 0.1017, 0.8797], ["O", 0.5035, 0.0227, 0.9634], ["O", 0.116, 0.4961, 0.7312], ["O", 0.1813, 0.8547, 0.6239], ["O", 0.7493, 0.3691, 0.6286], ["O", 0.4059, 0.3607, 0.6734], ["O", 0.7685, 0.621, 0.8634], ["O", 0.1492, 0.9841, 0.9155], ["O", 0.9995, 0.0333, 0.7227], ["Ga", 0.2904, 0.2069, 0.6947], ["Ga", 0.374, 0.178, 0.79], ["O", 0.1841, 0.3115, 0.7094], ["N", 0.9792, 0.9983, 0.6251], ["O", 0.6719, 0.3427, 0.9634], ["Ga", 0.8792, 0.0518, 0.9518], ["O", 0.8091, 0.016, 0.9151], ["O", 0.4443, 0.3686, 0.7907], ["Ga", 0.6731, 0.17, 0.6443], ["O", 0.4423, 0.5187, 0.8922], ["Si", 0.2379, 0.4517, 0.728], ["Ga", 0.001, 0.4085, 0.8729], ["Si", 0.1272, 0.138, 0.6363], ["O", 0.0004, 0.8527, 0.7601], ["O", 0.0661, 0.4863, 0.6227], ["Si", 0.2354, 0.9527, 0.8914], ["Ga", 0.8239, 0.9987, 0.6417], ["Ga", 0.8117, 0.7013, 0.8285], ["O", 0.8303, 0.6184, 0.9617], ["O", 0.9996, 0.3305, 0.6713], ["O", 0.3127, 0.7999, 0.6706], ["O", 0.8709, 0.7301, 0.7012], ["Ga", 0.17, 0.6903, 0.6409], ["Ga", 0.9596, 0.6651, 0.8753], ["Si", 0.6762, 0.486, 0.9489], ["Ga", 0.6615, 0.1787, 0.9485], ["O", 0.1873, 0.1137, 0.7799], ["O", 0.1095, 0.3218, 0.959], ["Ga", 0.463, 0.8052, 0.6478], ["O", 0.8996, 0.2328, 0.7237], ["O", 0.8638, 0.5014, 0.7123], ["Si", 0.0846, 0.422, 0.9372], ["Ga", 0.3818, 0.8593, 0.9434], ["O", 0.3321, 0.7619, 0.8234], ["Ga", 0.1624, 0.7186, 0.8369], ["N", 0.3331, 0.7121, 0.6222], ["O", 0.6559, 0.1822, 0.9123], ["O", 0.3417, 0.048, 0.6763], ["O", 0.1857, 0.4131, 0.8703], ["O", 0.9412, 0.3697, 0.7714], ["Si", 0.5672, 0.0315, 0.7808], ["Ga", 0.8455, 0.8891, 0.7071], ["Si", 0.4027, 0.4841, 0.6571], ["O", 0.298, 0.1298, 0.9617], ["Si", 0.4184, 0.1923, 0.8514], ["O", 0.0294, 0.5109, 0.9586], ["O", 0.9421, 0.1369, 0.7745], ["O", 0.7136, 0.5002, 0.6712], ["Ga", 0.3264, 0.0185, 0.6388], ["O", 0.3137, 0.0888, 0.8261], ["O", 0.5287, 0.8486, 0.9208], ["N", 0.9936, 0.6066, 0.6606], ["O", 0.2149, 0.3657, 0.8092], ["O", 0.9155, 0.8845, 0.8294], ["O", 0.9728, 0.3417, 0.9114], ["Si", 0.8258, 0.529, 0.6456], ["Ga", 0.0069, 0.1725, 0.697], ["Si", 0.6764, 0.8515, 0.9266], ["O", 0.097, 0.1348, 0.836], ["O", 0.0236, 0.0121, 0.9615], ["O", 0.2908, 0.1218, 0.7262], ["O", 0.8474, 0.2345, 0.862], ["N", 0.1539, 0.8429, 0.9604], ["O", 0.2777, 0.4135, 0.7578], ["Ga", 0.0124, 0.6702, 0.9456], ["O", 0.5028, 0.0885, 0.622], ["Ga", 0.6549, 0.0079, 0.6964], ["O", 0.8204, 0.1768, 0.9642], ["Si", 0.8682, 0.2102, 0.7584], ["Si", 0.3654, 0.7171, 0.7937], ["Ga", 0.1283, 0.0213, 0.7456], ["Si", 0.3356, 0.9166, 0.6953], ["Ga", 0.1052, 0.9574, 0.8338], ["O", 0.5537, 0.5027, 0.9629], ["O", 0.6714, 0.4752, 0.916], ["O", 0.0985, 0.7992, 0.8076], ["Ga", 0.5482, 0.6505, 0.7114], ["Ga", 0.7691, 0.1362, 0.8947], ["O", 0.6182, 0.9993, 0.8696], ["O", 0.3284, 0.8898, 0.9069], ["O", 0.1331, 0.1348, 0.6704], ["O", 0.2622, 0.4953, 0.6593], ["Ga", 0.2344, 0.3134, 0.8463], ["O", 0.3687, 0.5867, 0.7151], ["O", 0.5768, 0.2353, 0.8455], ["N", 0.8011, 0.6386, 0.6247], ["O", 0.7997, 0.1391, 0.6236], ["Ga", 0.6599, 0.6638, 0.6375], ["O", 0.4797, 0.5093, 0.6256]]}, "structure_after_r2scan": {"lattice_angstrom": [[9.567, 5.524, 0.0], [-9.567, 5.524, 0.0], [0.0, 0.0, 47.889]], "sites_fractional": [["Ga", 0.0083, 0.4935, 0.5853], ["Ga", 0.1653, 0.8322, 0.5852], ["Ga", 0.9942, 0.994, 0.5864], ["Ga", 0.1619, 0.3251, 0.586], ["Ga", 0.3352, 0.6707, 0.586], ["Ga", 0.3282, 0.1645, 0.5848], ["Ga", 0.4922, 0.4961, 0.5856], ["Ga", 0.6661, 0.8324, 0.5844], ["Ga", 0.5009, 0.0062, 0.5855], ["Ga", 0.6781, 0.3383, 0.5888], ["Ga", 0.8338, 0.6642, 0.5863], ["Ga", 0.8311, 0.1615, 0.5852], ["N", 0.1653, 0.6658, 0.572], ["N", 0.3321, 1.0, 0.5722], ["N", 0.1638, 0.1619, 0.5713], ["N", 0.3283, 0.4973, 0.5727], ["N", 0.5039, 0.84, 0.5723], ["N", 0.5037, 0.3324, 0.5754], ["N", 0.6624, 0.6619, 0.5727], ["N", 0.8311, 0.9969, 0.5715], ["N", 0.669, 0.1715, 0.5727], ["N", 0.8408, 0.4993, 0.5733], ["N", 0.9979, 0.8303, 0.5724], ["N", 0.9972, 0.3256, 0.5718], ["Ga", 0.1662, 0.6666, 0.5316], ["Ga", 0.3331, 0.9997, 0.5315], ["Ga", 0.1657, 0.166, 0.5314], ["Ga", 0.3322, 0.4996, 0.5319], ["Ga", 0.5007, 0.8346, 0.5317], ["Ga", 0.5013, 0.3333, 0.5325], ["Ga", 0.6663, 0.6662, 0.5318], ["Ga", 0.8335, 0.9999, 0.5313], ["Ga", 0.6673, 0.1679, 0.532], ["Ga", 0.8346, 0.4999, 0.5322], ["Ga", 0.9997, 0.8332, 0.5319], ["Ga", 0.9997, 0.3322, 0.5314], ["N", 0.0, 0.5, 0.5183], ["N", 0.1667, 0.8333, 0.5183], ["N", 0.0, 0.0, 0.5183], ["N", 0.1667, 0.3333, 0.5183], ["N", 0.3333, 0.6667, 0.5183], ["N", 0.3333, 0.1667, 0.5183], ["N", 0.5, 0.5, 0.5183], ["N", 0.6667, 0.8333, 0.5183], ["N", 0.5, 0.0, 0.5183], ["N", 0.6667, 0.3333, 0.5183], ["N", 0.8333, 0.6667, 0.5183], ["N", 0.8333, 0.1667, 0.5183], ["Ga", 0.0, 0.5, 0.4774], ["Ga", 0.1667, 0.8333, 0.4774], ["Ga", 0.0, 0.0, 0.4774], ["Ga", 0.1667, 0.3333, 0.4774], ["Ga", 0.3333, 0.6667, 0.4774], ["Ga", 0.3333, 0.1667, 0.4774], ["Ga", 0.5, 0.5, 0.4774], ["Ga", 0.6667, 0.8333, 0.4774], ["Ga", 0.5, 0.0, 0.4774], ["Ga", 0.6667, 0.3333, 0.4774], ["Ga", 0.8333, 0.6667, 0.4774], ["Ga", 0.8333, 0.1667, 0.4774], ["N", 0.1667, 0.6667, 0.4641], ["N", 0.3333, 1.0, 0.4641], ["N", 0.1667, 0.1667, 0.4641], ["N", 0.3333, 0.5, 0.4641], ["N", 0.5, 0.8333, 0.4641], ["N", 0.5, 0.3333, 0.4641], ["N", 0.6667, 0.6667, 0.4641], ["N", 0.8333, 1.0, 0.4641], ["N", 0.6667, 0.1667, 0.4641], ["N", 0.8333, 0.5, 0.4641], ["N", 0.0, 0.8333, 0.4641], ["N", 1.0, 0.3333, 0.4641], ["Ga", 0.1667, 0.6667, 0.4232], ["Ga", 0.3333, 1.0, 0.4232], ["Ga", 0.1667, 0.1667, 0.4232], ["Ga", 0.3333, 0.5, 0.4232], ["Ga", 0.5, 0.8333, 0.4232], ["Ga", 0.5, 0.3333, 0.4232], ["Ga", 0.6667, 0.6667, 0.4232], ["Ga", 0.8333, 1.0, 0.4232], ["Ga", 0.6667, 0.1667, 0.4232], ["Ga", 0.8333, 0.5, 0.4232], ["Ga", 0.0, 0.8333, 0.4232], ["Ga", 1.0, 0.3333, 0.4232], ["N", 0.0, 0.5, 0.4098], ["N", 0.1667, 0.8333, 0.4098], ["N", 0.0, 0.0, 0.4098], ["N", 0.1667, 0.3333, 0.4098], ["N", 0.3333, 0.6667, 0.4098], ["N", 0.3333, 0.1667, 0.4098], ["N", 0.5, 0.5, 0.4098], ["N", 0.6667, 0.8333, 0.4098], ["N", 0.5, 0.0, 0.4098], ["N", 0.6667, 0.3333, 0.4098], ["N", 0.8333, 0.6667, 0.4098], ["N", 0.8333, 0.1667, 0.4098], ["Ga", 0.0, 0.5, 0.369], ["Ga", 0.1667, 0.8333, 0.369], ["Ga", 0.0, 0.0, 0.369], ["Ga", 0.1667, 0.3333, 0.369], ["Ga", 0.3333, 0.6667, 0.369], ["Ga", 0.3333, 0.1667, 0.369], ["Ga", 0.5, 0.5, 0.369], ["Ga", 0.6667, 0.8333, 0.369], ["Ga", 0.5, 0.0, 0.369], ["Ga", 0.6667, 0.3333, 0.369], ["Ga", 0.8333, 0.6667, 0.369], ["Ga", 0.8333, 0.1667, 0.369], ["N", 0.1667, 0.6667, 0.3556], ["N", 0.3333, 1.0, 0.3556], ["N", 0.1667, 0.1667, 0.3556], ["N", 0.3333, 0.5, 0.3556], ["N", 0.5, 0.8333, 0.3556], ["N", 0.5, 0.3333, 0.3556], ["N", 0.6667, 0.6667, 0.3556], ["N", 0.8333, 1.0, 0.3556], ["N", 0.6667, 0.1667, 0.3556], ["N", 0.8333, 0.5, 0.3556], ["N", 0.0, 0.8333, 0.3556], ["N", 1.0, 0.3333, 0.3556], ["H", 0.3333, 1.0, 0.3343], ["H", 0.1667, 0.1667, 0.3343], ["H", 0.3333, 0.5, 0.3343], ["H", 0.5, 0.8333, 0.3343], ["H", 0.6667, 0.6667, 0.3343], ["H", 0.6667, 0.1667, 0.3343], ["H", 0.8333, 0.5, 0.3343], ["H", 0.0, 0.8333, 0.3343], ["H", 1.0, 0.3333, 0.3343], ["Ga", 0.0049, 0.5003, 0.9994], ["Ga", 0.167, 0.8329, 0.9997], ["Ga", 0.0038, 0.0015, 0.0019], ["Ga", 0.1633, 0.3351, 0.997], ["Ga", 0.3363, 0.6741, 0.9994], ["Ga", 0.3315, 0.1641, 0.9993], ["Ga", 0.5028, 0.5007, 0.9992], ["Ga", 0.6706, 0.8356, 0.9974], ["Ga", 0.499, 0.9995, 0.0017], ["Ga", 0.6662, 0.3355, 0.003], ["Ga", 0.8311, 0.6649, 0.0003], ["Ga", 0.8332, 0.1711, 0.0029], ["N", 0.1657, 0.667, 0.0137], ["N", 0.3319, 0.9988, 0.014], ["N", 0.1684, 0.1726, 0.0129], ["N", 0.3335, 0.5012, 0.0108], ["N", 0.5065, 0.8365, 0.0136], ["N", 0.4963, 0.3307, 0.0136], ["N", 0.6676, 0.6686, 0.0132], ["N", 0.8373, 0.0039, 0.0134], ["N", 0.6651, 0.1683, 0.0144], ["N", 0.8376, 0.5007, 0.0136], ["N", 0.9973, 0.8319, 0.0135], ["N", 0.0019, 0.3365, 0.0138], ["Ga", 0.1665, 0.6669, 0.054], ["Ga", 0.3328, 0.9998, 0.0543], ["Ga", 0.1674, 0.1686, 0.0538], ["Ga", 0.3331, 0.4999, 0.0528], ["Ga", 0.5013, 0.8334, 0.0539], ["Ga", 0.4984, 0.3327, 0.0542], ["Ga", 0.6668, 0.6675, 0.0538], ["Ga", 0.8333, 0.9995, 0.0542], ["Ga", 0.666, 0.1665, 0.055], ["Ga", 0.8351, 0.5008, 0.0544], ["Ga", 0.9996, 0.8327, 0.0543], ["Ga", 0.0014, 0.3347, 0.0543], ["N", 0.0, 0.5, 0.0676], ["N", 0.1667, 0.8333, 0.0676], ["N", 0.0, 0.0, 0.0676], ["N", 0.1667, 0.3333, 0.0676], ["N", 0.3333, 0.6667, 0.0676], ["N", 0.3333, 0.1667, 0.0676], ["N", 0.5, 0.5, 0.0676], ["N", 0.6667, 0.8333, 0.0676], ["N", 0.5, 0.0, 0.0676], ["N", 0.6667, 0.3333, 0.0676], ["N", 0.8333, 0.6667, 0.0676], ["N", 0.8333, 0.1667, 0.0676], ["Ga", 0.0, 0.5, 0.1085], ["Ga", 0.1667, 0.8333, 0.1085], ["Ga", 0.0, 0.0, 0.1085], ["Ga", 0.1667, 0.3333, 0.1085], ["Ga", 0.3333, 0.6667, 0.1085], ["Ga", 0.3333, 0.1667, 0.1085], ["Ga", 0.5, 0.5, 0.1085], ["Ga", 0.6667, 0.8333, 0.1085], ["Ga", 0.5, 0.0, 0.1085], ["Ga", 0.6667, 0.3333, 0.1085], ["Ga", 0.8333, 0.6667, 0.1085], ["Ga", 0.8333, 0.1667, 0.1085], ["N", 0.1667, 0.6667, 0.1218], ["N", 0.3333, 1.0, 0.1218], ["N", 0.1667, 0.1667, 0.1218], ["N", 0.3333, 0.5, 0.1218], ["N", 0.5, 0.8333, 0.1218], ["N", 0.5, 0.3333, 0.1218], ["N", 0.6667, 0.6667, 0.1218], ["N", 0.8333, 1.0, 0.1218], ["N", 0.6667, 0.1667, 0.1218], ["N", 0.8333, 0.5, 0.1218], ["N", 0.0, 0.8333, 0.1218], ["N", 1.0, 0.3333, 0.1218], ["Ga", 0.1667, 0.6667, 0.1627], ["Ga", 0.3333, 1.0, 0.1627], ["Ga", 0.1667, 0.1667, 0.1627], ["Ga", 0.3333, 0.5, 0.1627], ["Ga", 0.5, 0.8333, 0.1627], ["Ga", 0.5, 0.3333, 0.1627], ["Ga", 0.6667, 0.6667, 0.1627], ["Ga", 0.8333, 1.0, 0.1627], ["Ga", 0.6667, 0.1667, 0.1627], ["Ga", 0.8333, 0.5, 0.1627], ["Ga", 0.0, 0.8333, 0.1627], ["Ga", 1.0, 0.3333, 0.1627], ["N", 0.0, 0.5, 0.1761], ["N", 0.1667, 0.8333, 0.1761], ["N", 0.0, 0.0, 0.1761], ["N", 0.1667, 0.3333, 0.1761], ["N", 0.3333, 0.6667, 0.1761], ["N", 0.3333, 0.1667, 0.1761], ["N", 0.5, 0.5, 0.1761], ["N", 0.6667, 0.8333, 0.1761], ["N", 0.5, 0.0, 0.1761], ["N", 0.6667, 0.3333, 0.1761], ["N", 0.8333, 0.6667, 0.1761], ["N", 0.8333, 0.1667, 0.1761], ["Ga", 0.0, 0.5, 0.2169], ["Ga", 0.1667, 0.8333, 0.2169], ["Ga", 0.0, 0.0, 0.2169], ["Ga", 0.1667, 0.3333, 0.2169], ["Ga", 0.3333, 0.6667, 0.2169], ["Ga", 0.3333, 0.1667, 0.2169], ["Ga", 0.5, 0.5, 0.2169], ["Ga", 0.6667, 0.8333, 0.2169], ["Ga", 0.5, 0.0, 0.2169], ["Ga", 0.6667, 0.3333, 0.2169], ["Ga", 0.8333, 0.6667, 0.2169], ["Ga", 0.8333, 0.1667, 0.2169], ["N", 0.1667, 0.6667, 0.2303], ["N", 0.3333, 1.0, 0.2303], ["N", 0.1667, 0.1667, 0.2303], ["N", 0.3333, 0.5, 0.2303], ["N", 0.5, 0.8333, 0.2303], ["N", 0.5, 0.3333, 0.2303], ["N", 0.6667, 0.6667, 0.2303], ["N", 0.8333, 1.0, 0.2303], ["N", 0.6667, 0.1667, 0.2303], ["N", 0.8333, 0.5, 0.2303], ["N", 0.0, 0.8333, 0.2303], ["N", 1.0, 0.3333, 0.2303], ["H", 0.3333, 1.0, 0.2516], ["H", 0.1667, 0.1667, 0.2516], ["H", 0.3333, 0.5, 0.2516], ["H", 0.5, 0.8333, 0.2516], ["H", 0.6667, 0.6667, 0.2516], ["H", 0.6667, 0.1667, 0.2516], ["H", 0.8333, 0.5, 0.2516], ["H", 0.0, 0.8333, 0.2516], ["H", 1.0, 0.3333, 0.2516], ["Ga", 0.0272, 0.6895, 0.6957], ["N", 0.1418, 0.2864, 0.6247], ["O", 0.3436, 0.6771, 0.8744], ["O", 0.5336, 0.644, 0.6681], ["O", 0.6216, 0.5315, 0.72], ["O", 0.2282, 0.5261, 0.9199], ["N", 0.0139, 0.5532, 0.8534], ["O", 0.3328, 0.7083, 0.9631], ["Ga", 0.4591, 0.8536, 0.8842], ["O", 0.4749, 0.8597, 0.7766], ["Si", 0.07, 0.5255, 0.7623], ["Si", 0.3544, 0.4452, 0.7889], ["O", 0.6578, 0.0647, 0.8091], ["Si", 0.3085, 0.5352, 0.8907], ["O", 0.1821, 0.8246, 0.7118], ["Si", 0.1589, 0.9951, 0.9492], ["O", 0.9736, 0.6267, 0.9105], ["O", 0.7021, 0.11, 0.7575], ["N", 0.8346, 0.0145, 0.6814], ["N", 0.1294, 0.8466, 0.8647], ["O", 0.6747, 0.8232, 0.624], ["O", 0.3994, 0.3228, 0.8536], ["Si", 0.7534, 0.5502, 0.7031], ["Si", 0.9823, 0.732, 0.7816], ["O", 0.2123, 0.6113, 0.7804], ["Ga", 0.6713, 0.14, 0.8422], ["O", 0.6999, 0.7416, 0.9073], ["Si", 0.1078, 0.3917, 0.6446], ["O", 0.8253, 0.6376, 0.7949], ["O", 0.4334, 0.6128, 0.796], ["Ga", 0.6255, 0.5692, 0.8919], ["O", 0.7073, 0.2003, 0.6821], ["Ga", 0.8728, 0.3394, 0.6967], ["N", 0.719, 0.8688, 0.96], ["O", 0.4749, 0.1031, 0.7767], ["O", 0.2753, 0.1372, 0.6239], ["O", 0.4789, 0.947, 0.7115], ["O", 0.5927, 0.959, 0.6586], ["O", 0.0042, 0.625, 0.7614], ["O", 0.6666, 0.8277, 0.7178], ["Ga", 0.0817, 0.1711, 0.7986], ["O", 0.3584, 0.0942, 0.8794], ["O", 0.5071, 0.0221, 0.9629], ["O", 0.12, 0.499, 0.7315], ["O", 0.1818, 0.8476, 0.6242], ["O", 0.749, 0.3636, 0.6285], ["O", 0.4092, 0.3612, 0.674], ["O", 0.7649, 0.6128, 0.8632], ["O", 0.1524, 0.9854, 0.9153], ["O", 0.0012, 0.0299, 0.7225], ["Ga", 0.2893, 0.2144, 0.6962], ["Ga", 0.3772, 0.1784, 0.7903], ["O", 0.1844, 0.3099, 0.7103], ["N", 0.9826, 0.9966, 0.6254], ["O", 0.671, 0.3397, 0.9633], ["Ga", 0.8754, 0.0472, 0.9512], ["O", 0.8077, 0.0083, 0.9144], ["O", 0.4456, 0.3693, 0.7912], ["Ga", 0.6693, 0.1587, 0.6445], ["O", 0.4397, 0.5135, 0.8927], ["Si", 0.2394, 0.4518, 0.7287], ["Ga", 0.9987, 0.4037, 0.8736], ["Si", 0.131, 0.1356, 0.6367], ["O", 0.002, 0.8528, 0.7606], ["O", 0.0666, 0.4816, 0.6228], ["Si", 0.2355, 0.9483, 0.8915], ["Ga", 0.8256, 0.9935, 0.6419], ["Ga", 0.8085, 0.6957, 0.8286], ["O", 0.8251, 0.6151, 0.9616], ["O", 0.9995, 0.3244, 0.6712], ["O", 0.3076, 0.7763, 0.6727], ["O", 0.8706, 0.7231, 0.7016], ["Ga", 0.1716, 0.6843, 0.6417], ["Ga", 0.9566, 0.6589, 0.8752], ["Si", 0.6723, 0.4817, 0.9488], ["Ga", 0.6649, 0.1793, 0.9479], ["O", 0.1913, 0.1151, 0.7795], ["O", 0.1151, 0.3278, 0.9593], ["Ga", 0.4591, 0.7859, 0.6503], ["O", 0.9039, 0.2326, 0.7237], ["O", 0.8607, 0.4919, 0.712], ["Si", 0.0855, 0.4237, 0.9374], ["Ga", 0.3913, 0.8595, 0.9424], ["O", 0.334, 0.7668, 0.8235], ["Ga", 0.1619, 0.7138, 0.8375], ["N", 0.3354, 0.7094, 0.6227], ["O", 0.6533, 0.1721, 0.9118], ["O", 0.3429, 0.0307, 0.6759], ["O", 0.1823, 0.4055, 0.871], ["O", 0.9449, 0.3696, 0.7714], ["Si", 0.5707, 0.0327, 0.7805], ["Ga", 0.8479, 0.8843, 0.7071], ["Si", 0.4034, 0.4813, 0.657], ["O", 0.2963, 0.1274, 0.9619], ["Si", 0.4191, 0.1878, 0.8514], ["O", 0.0294, 0.5117, 0.9587], ["O", 0.9455, 0.1369, 0.7745], ["O", 0.713, 0.4969, 0.6709], ["Ga", 0.327, 0.0118, 0.6388], ["O", 0.315, 0.0864, 0.826], ["O", 0.5283, 0.8421, 0.9195], ["N", 0.9927, 0.6002, 0.6609], ["O", 0.2161, 0.3637, 0.81], ["O", 0.9128, 0.8782, 0.8307], ["O", 0.9728, 0.3405, 0.9122], ["Si", 0.8261, 0.5232, 0.6455], ["Ga", 0.0054, 0.1681, 0.6973], ["Si", 0.6753, 0.8436, 0.926], ["O", 0.097, 0.1296, 0.8359], ["O", 0.0236, 0.0154, 0.9612], ["O", 0.2924, 0.1197, 0.7258], ["O", 0.8465, 0.2293, 0.8621], ["N", 0.1455, 0.8407, 0.9606], ["O", 0.2788, 0.4149, 0.7586], ["Ga", 0.0087, 0.6691, 0.9454], ["O", 0.5033, 0.0841, 0.6219], ["Ga", 0.6532, 0.9976, 0.6962], ["O", 0.8217, 0.1746, 0.9639], ["Si", 0.8716, 0.2101, 0.7584], ["Si", 0.3672, 0.7192, 0.7941], ["Ga", 0.1304, 0.0196, 0.7456], ["Si", 0.3345, 0.9023, 0.6955], ["Ga", 0.1028, 0.9515, 0.8343], ["O", 0.549, 0.4969, 0.9629], ["O", 0.6642, 0.4659, 0.9161], ["O", 0.0951, 0.7943, 0.8082], ["Ga", 0.5503, 0.6452, 0.7121], ["Ga", 0.7629, 0.1233, 0.8937], ["O", 0.6134, 0.9927, 0.8685], ["O", 0.3256, 0.8814, 0.9068], ["O", 0.1369, 0.135, 0.6707], ["O", 0.2621, 0.4904, 0.6595], ["Ga", 0.2327, 0.3071, 0.847], ["O", 0.3713, 0.5833, 0.7152], ["O", 0.5783, 0.2345, 0.8452], ["N", 0.802, 0.633, 0.6245], ["O", 0.7976, 0.1315, 0.6235], ["Ga", 0.6623, 0.6599, 0.6375], ["O", 0.4813, 0.505, 0.6257]]}, "definitions": "The barrier for holes is the channel's valence edge less the insulator's, and that for electrons is the insulator's conduction edge less the channel's. By our own rule, the glass's valence edge passes over one filled level for every 20 anions, which in oxides usually puts it 0.2 to 0.7 eV under the highest, and with nitrogen can put it further. Its conduction edge passes over up to as many empty levels that are spread over fewer than ten atoms.", "run_times": ["r²SCAN and HSE06 on the channel's crystal (4 atoms): 11 s on 16 vCPUs (Intel Xeon).", "melt, quench and vibrations of the glass with PET-MAD, 6 runs (118 atoms): 1,770 to 1,941 s each on 4 vCPUs (Intel Xeon).", "r²SCAN relaxation of the glass in the DFT code, 6 runs (118 atoms): 139 to 835 s each on 16 vCPUs (AMD EPYC).", "levels of the glass in the DFT code, once with HSE06 and twice with dielectric-dependent PBE0, 6 runs (118 atoms): 294 to 612 s each on 16 vCPUs (AMD EPYC).", "melt and quench of the insulator on the channel with PET-MAD, 10 runs (307 atoms): 700 to 2,262 s each on 16 vCPUs (AMD EPYC, Intel Xeon).", "r²SCAN relaxation of the stack in the DFT code, 10 runs (397 atoms): 352 to 1,038 s each on 16 vCPUs (AMD EPYC)."]}